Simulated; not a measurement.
{"material": "MgY on AlGaN₂(10-10)", "family": "contacts to nitride semiconductors", "design": {"semiconductor": "AlGaN2", "face": "(10-10)", "contact": "MgY"}, "name": "MgY on AlGaN₂(10-10)", "semiconductor": "AlGaN2", "semiconductor_face": "(10-10)", "contact": "MgY", "contact_structure": "relaxed from COD 1539461", "contact_space_group": "Pm-3m", "spin": "none, so any magnetic order is left out", "terminating_element": null, "segregated_element": null, "method": "Periodic cells of alternating semiconductor and contact, each with two interfaces and its own orientation of the contact, which takes the strain. The learned potential PET-MAD chose each cell's endings and arrangement. Our DFT code then relaxed all but the semiconductor's middle in r²SCAN (PAW, 480 eV). A barrier joins r²SCAN's Fermi level to the bulk's HSE06 band edges through the electrostatic potential in that middle, with spin–orbit coupling in the valence edge. It is the named face's, and the interface energy is the mean of that face's and the opposite one's. The interface energy is against the bulk semiconductor and the strained contact, whose strain energy is the learned potential's, at the chemical potentials given, which are in the middle of any range that is left free, and against the pure element for any added atoms. That with no reservoir has each cell at the potentials that favour it least, of those that the two crystals allow with the difference between the two mixed elements held as given. A relaxation has settled once its forces are under 0.12 eV/Å and the next step promises under 0.03 eV, or once they are under 0.35 eV/Å and two steps have gained under 0.03 eV.", "check_against_measurements": {"summary": "This method failed its comparison with measurements on such contacts. Against published electron barriers of 13 contacts on GaN and AlN, it was 1.16 eV off (root mean square), though studies of n-type and p-type layers differ by more than that among themselves. Within one study, the difference between two contacts was 1.00 eV off, which is worse than the 0.42 eV of predicting none. AlGaN₂, BN, most compounds and interface energies are unchecked. That comparison came before the search was made to favour stoichiometric faces, and a rerun of most of its cases was still worse than predicting none. The calculated gaps of GaN and AlN are 3.15 and 5.61 eV, against a measured 3.43 (Liu et al., MRS Proceedings) and 6.02 (Physical Review B 82, 075208, 2010). So these values are this method's, and aren't known to be a real contact's.", "properties": {}}, "notes": ["this face is nonpolar, but the ordered crystal's two sides differ, so the barrier is one side's, and is rough, as the potential's slope in the semiconductor's middle is followed in a straight line to the face", "every interface is clean and at 0 K; the search lets the outer 3 to 4 Å of each crystal mix, which for a reactive metal can take up most or all of the contact, as that may be only 11 Å thick", "the search is short and can miss the lowest arrangement, and the barriers have no image lowering or band bending", "the k-mesh is shifted to leave out the zone's centre, so states at a band's very edge aren't sampled; a negative barrier means that the Fermi level lies in the band, and its size is rough", "VASP supplied the band edges' small steps from the k-mesh to the true extrema, and the spin–orbit shift", "the two mixed elements' chemical potentials differ as the energies of formation of AlN and GaN do, or as nearly as the contact allows", "in choosing the cells, any more or less N than a stoichiometric face has was priced at whichever end of the semiconductor's range of chemical potentials favours it least", "AlGaN₂ is an ordered crystal, which stands for the alloy with equal parts"], "caution": "Some of these results are doubtful; see the notes after them.", "electron_barrier_eV": 1.8, "hole_barrier_eV": 2.38, "hse06_band_gap_eV": 4.18, "interface_energy_J_per_m2": -0.84, "interface_energy_with_no_reservoir_J_per_m2": -0.41, "values_are": "means over the cells", "cells_without_a_result": 0, "barrier_standard_error_eV": 0.27, "barrier_standard_error_is": "from the 0.27 eV by which such a contact's cells usually scatter", "chemical_potentials_against_the_elements_eV": {"Al": -2.6, "Ga": -0.65, "N": -0.65, "Mg": -0.13, "Y": -0.13}, "cells": [{"contact_face": "(111)", "contact_strains_percent": [0.9, -5.6], "area_angstrom2": 48.1, "formula": "Al26Ga27Mg9N56Y14", "electron_barrier_eV": 1.8, "hole_barrier_eV": 2.38, "interface_energy_J_per_m2": -0.84, "rough_electron_barrier_at_the_opposite_face_eV": 0.58, "k_mesh": [6, 4, 1], "largest_force_eV_per_angstrom": 0.115, "relaxation_settled": true, "thickest_mixed_layer_angstrom": 1.5, "contact_atoms": 23, "contact_atoms_over_3.6_angstrom_from_the_semiconductors": 9, "structure_from_the_learned_potential": {"lattice_angstrom": [[0.0, 5.098, 0.0], [-9.436, 0.0, 0.0], [3.147, -2.385, 37.318]], "species": ["Y", "Y", "Mg", "Ga", "N", "Y", "Y", "N", "Y", "N", "Al", "Al", "Al", "N", "N", "N", "N", "N", "Ga", "Ga", "Ga", "Al", "Al", "Al", "N", "N", "N", "N", "N", "N", "Ga", "Ga", "Ga", "Al", "N", "Al", "N", "Al", "N", "Ga", "N", "Ga", "N", "Ga", "N", "Al", "N", "Al", "N", "Al", "N", "Ga", "N", "Ga", "N", "Ga", "N", "Al", "N", "Al", "N", "Al", "N", "Ga", "N", "Ga", "N", "Ga", "N", "Al", "N", "Al", "N", "Al", "N", "Ga", "N", "Ga", "N", "Ga", "N", "Al", "N", "Al", "N", "Al", "N", "Ga", "N", "Ga", "N", "Ga", "N", "Al", "Al", "Al", "N", "N", "N", "N", "N", "Ga", "Ga", "Ga", "N", "Al", "N", "N", "N", "Y", "Al", "N", "N", "Ga", "Ga", "Y", "N", "Y", "Mg", "Mg", "Y", "Y", "Mg", "Mg", "Y", "Y", "Mg", "Mg", "Y", "Y", "Mg", "Mg"], "cartesian_positions_angstrom": [[-0.667, 2.64, -16.181], [-6.147, 5.048, -15.328], [-2.716, 5.004, -14.954], [0.025, 4.985, -14.314], [-6.328, 0.634, -13.261], [-7.845, 2.33, -13.261], [-4.684, 2.187, -13.179], [-3.123, 0.663, -13.121], [-1.597, 2.268, -13.037], [-6.304, 3.139, -11.504], [-6.296, 5.048, -11.478], [-9.424, 4.981, -11.408], [-3.149, 5.042, -11.411], [-3.135, 3.139, -11.418], [-9.436, 3.071, -11.433], [-7.86, 0.522, -10.515], [-4.738, 0.549, -10.505], [-1.557, 0.531, -10.489], [-4.732, 2.532, -10.384], [-7.852, 2.497, -10.394], [-1.573, 2.506, -10.312], [-7.858, 5.086, -8.643], [-4.726, 5.1, -8.644], [-1.568, 5.095, -8.618], [-7.86, 3.194, -8.635], [-4.725, 3.207, -8.623], [-1.57, 3.208, -8.583], [-9.428, 0.572, -7.74], [-3.15, 0.577, -7.744], [-6.294, 0.573, -7.742], [-6.293, 2.532, -7.696], [-3.158, 2.536, -7.687], [-9.422, 2.53, -7.686], [-6.291, 0.009, -5.893], [-6.292, 3.213, -5.913], [-3.146, 0.01, -5.892], [-3.148, 3.216, -5.907], [-9.434, 0.008, -5.89], [-9.434, 3.214, -5.907], [-7.864, 2.55, -4.994], [-7.864, 0.584, -4.994], [-4.718, 2.55, -4.994], [-4.718, 0.584, -4.994], [-1.573, 2.55, -4.994], [-1.573, 0.584, -4.994], [-4.718, 0.012, -3.178], [-4.718, 3.217, -3.178], [-1.573, 0.012, -3.178], [-1.573, 3.217, -3.178], [-7.864, 0.012, -3.178], [-7.864, 3.217, -3.178], [-6.291, 2.55, -2.27], [-6.291, 0.584, -2.27], [-3.145, 2.55, -2.27], [-3.145, 0.584, -2.27], [-9.436, 2.55, -2.27], [-9.436, 0.584, -2.27], [-3.145, 0.012, -0.454], [-3.145, 3.217, -0.454], [-9.436, 0.012, -0.454], [-9.436, 3.217, -0.454], [-6.291, 0.012, -0.454], [-6.291, 3.217, -0.454], [-4.718, 2.55, 0.454], [-4.718, 0.584, 0.454], [-1.573, 2.55, 0.454], [-1.573, 0.584, 0.454], [-7.864, 2.55, 0.454], [-7.864, 0.584, 0.454], [-1.573, 0.012, 2.27], [-1.573, 3.217, 2.27], [-7.864, 0.012, 2.27], [-7.864, 3.217, 2.27], [-4.718, 0.012, 2.27], [-4.718, 3.217, 2.27], [-3.145, 2.55, 3.178], [-3.145, 0.584, 3.178], [-9.436, 2.55, 3.178], [-9.436, 0.584, 3.178], [-6.291, 2.55, 3.178], [-6.291, 0.584, 3.178], [-9.436, 0.012, 4.994], [-9.436, 3.217, 4.994], [-6.291, 0.012, 4.994], [-6.291, 3.217, 4.994], [-3.145, 0.012, 4.994], [-3.145, 3.217, 4.994], [-1.57, 2.557, 5.91], [-1.558, 0.587, 5.923], [-7.872, 2.553, 5.908], [-7.885, 0.588, 5.89], [-4.717, 2.554, 5.895], [-4.706, 0.594, 5.864], [-4.712, 5.12, 7.646], [-7.884, 5.106, 7.682], [-1.53, 5.108, 7.721], [-1.562, 3.216, 7.753], [-4.723, 3.23, 7.74], [-7.906, 3.216, 7.758], [-6.292, 0.616, 8.421], [-3.124, 0.615, 8.558], [-6.311, 2.541, 8.608], [-3.148, 2.579, 8.644], [-0.018, 2.553, 8.729], [-9.398, 0.571, 8.768], [-3.094, 5.139, 10.298], [-3.198, 3.262, 10.512], [-0.165, 3.188, 10.553], [-6.44, 2.84, 10.553], [-6.423, 0.106, 10.557], [-0.142, 5.056, 10.588], [-4.508, 0.665, 11.346], [-1.675, 0.566, 11.462], [-4.751, 2.587, 11.498], [-1.713, 2.587, 11.645], [-8.081, 2.702, 12.071], [-8.181, 0.251, 12.112], [-3.432, 5.074, 13.046], [-0.486, 0.21, 13.364], [-5.105, 2.677, 14.294], [-7.001, 0.145, 14.294], [-1.93, 2.721, 15.125], [-8.173, 2.708, 15.793], [-3.895, 0.175, 16.121], [-5.245, 2.725, 17.307], [-0.62, 0.177, 16.99], [-6.914, 0.177, 17.838], [-2.236, 2.725, 18.481], [-3.827, 0.18, 19.43], [-8.614, 2.739, 19.081], [-5.564, 2.79, 20.297], [-0.815, 0.153, 20.696]]}, "structure_relaxed_in_r2scan": {"lattice_angstrom": [[0.0, 5.098, 0.0], [-9.436, 0.0, 0.0], [3.29, -2.41, 37.243]], "species": ["Y", "Y", "Mg", "Ga", "N", "Y", "Y", "N", "Y", "N", "Al", "Al", "Al", "N", "N", "N", "N", "N", "Ga", "Ga", "Ga", "Al", "Al", "Al", "N", "N", "N", "N", "N", "N", "Ga", "Ga", "Ga", "Al", "N", "Al", "N", "Al", "N", "Ga", "N", "Ga", "N", "Ga", "N", "Al", "N", "Al", "N", "Al", "N", "Ga", "N", "Ga", "N", "Ga", "N", "Al", "N", "Al", "N", "Al", "N", "Ga", "N", "Ga", "N", "Ga", "N", "Al", "N", "Al", "N", "Al", "N", "Ga", "N", "Ga", "N", "Ga", "N", "Al", "N", "Al", "N", "Al", "N", "Ga", "N", "Ga", "N", "Ga", "N", "Al", "Al", "Al", "N", "N", "N", "N", "N", "Ga", "Ga", "Ga", "N", "Al", "N", "N", "N", "Y", "Al", "N", "N", "Ga", "Ga", "Y", "N", "Y", "Mg", "Mg", "Y", "Y", "Mg", "Mg", "Y", "Y", "Mg", "Mg", "Y", "Y", "Mg", "Mg"], "cartesian_positions_angstrom": [[-0.784, 2.621, -16.202], [-6.27, 5.036, -15.328], [-2.802, 4.985, -14.932], [-0.038, 4.984, -14.351], [-6.336, 0.648, -13.247], [-7.883, 2.314, -13.346], [-4.692, 2.184, -13.241], [-3.119, 0.672, -13.077], [-1.586, 2.237, -13.041], [-6.292, 3.155, -11.494], [-6.298, 5.061, -11.484], [-9.419, 5.023, -11.396], [-3.15, 5.055, -11.39], [-3.135, 3.162, -11.39], [-9.431, 3.115, -11.408], [-7.85, 0.545, -10.484], [-4.742, 0.567, -10.482], [-1.556, 0.563, -10.456], [-4.732, 2.548, -10.409], [-7.836, 2.52, -10.423], [-1.573, 2.54, -10.326], [-7.854, 5.098, -8.65], [-4.728, 5.111, -8.654], [-1.566, 5.111, -8.623], [-7.856, 3.202, -8.632], [-4.723, 3.214, -8.62], [-1.568, 3.22, -8.572], [-9.424, 0.581, -7.726], [-3.15, 0.585, -7.733], [-6.292, 0.582, -7.728], [-6.29, 2.54, -7.706], [-3.158, 2.544, -7.698], [-9.417, 2.539, -7.698], [-6.291, 0.01, -5.902], [-6.291, 3.212, -5.906], [-3.148, 0.011, -5.901], [-3.148, 3.215, -5.901], [-9.433, 0.01, -5.898], [-9.433, 3.213, -5.902], [-7.864, 2.55, -4.994], [-7.864, 0.584, -4.994], [-4.718, 2.55, -4.994], [-4.718, 0.584, -4.994], [-1.573, 2.55, -4.994], [-1.573, 0.584, -4.994], [-4.718, 0.012, -3.178], [-4.718, 3.217, -3.178], [-1.573, 0.012, -3.178], [-1.573, 3.217, -3.178], [-7.864, 0.012, -3.178], [-7.864, 3.217, -3.178], [-6.291, 2.55, -2.27], [-6.291, 0.584, -2.27], [-3.145, 2.55, -2.27], [-3.145, 0.584, -2.27], [-9.436, 2.55, -2.27], [-9.436, 0.584, -2.27], [-3.145, 0.012, -0.454], [-3.145, 3.217, -0.454], [-9.436, 0.012, -0.454], [-9.436, 3.217, -0.454], [-6.291, 0.012, -0.454], [-6.291, 3.217, -0.454], [-4.718, 2.55, 0.454], [-4.718, 0.584, 0.454], [-1.573, 2.55, 0.454], [-1.573, 0.584, 0.454], [-7.864, 2.55, 0.454], [-7.864, 0.584, 0.454], [-1.573, 0.012, 2.27], [-1.573, 3.217, 2.27], [-7.864, 0.012, 2.27], [-7.864, 3.217, 2.27], [-4.718, 0.012, 2.27], [-4.718, 3.217, 2.27], [-3.145, 2.55, 3.178], [-3.145, 0.584, 3.178], [-9.436, 2.55, 3.178], [-9.436, 0.584, 3.178], [-6.291, 2.55, 3.178], [-6.291, 0.584, 3.178], [-9.436, 0.012, 4.994], [-9.436, 3.217, 4.994], [-6.291, 0.012, 4.994], [-6.291, 3.217, 4.994], [-3.145, 0.012, 4.994], [-3.145, 3.217, 4.994], [-1.57, 2.559, 5.923], [-1.556, 0.592, 5.909], [-7.873, 2.552, 5.919], [-7.883, 0.59, 5.882], [-4.717, 2.555, 5.91], [-4.706, 0.598, 5.855], [-4.71, 5.125, 7.652], [-7.882, 5.106, 7.688], [-1.528, 5.119, 7.721], [-1.566, 3.226, 7.747], [-4.722, 3.233, 7.735], [-7.911, 3.217, 7.746], [-6.289, 0.61, 8.419], [-3.119, 0.639, 8.535], [-6.317, 2.537, 8.617], [-3.152, 2.601, 8.671], [-0.022, 2.558, 8.739], [-9.4, 0.576, 8.749], [-3.082, 5.183, 10.286], [-3.209, 3.307, 10.507], [-0.174, 3.198, 10.542], [-6.466, 2.831, 10.531], [-6.41, 0.106, 10.584], [-0.145, 5.062, 10.586], [-4.5, 0.703, 11.316], [-1.668, 0.596, 11.449], [-4.773, 2.608, 11.524], [-1.738, 2.602, 11.676], [-8.096, 2.702, 12.054], [-8.187, 0.259, 12.099], [-3.462, 4.943, 12.98], [-0.515, 0.214, 13.343], [-5.153, 2.633, 14.267], [-7.076, 0.122, 14.315], [-1.938, 2.697, 15.075], [-8.214, 2.688, 15.78], [-3.914, 0.163, 16.074], [-5.282, 2.726, 17.302], [-0.625, 0.161, 16.916], [-6.929, 0.168, 17.788], [-2.253, 2.713, 18.346], [-3.794, 0.175, 19.372], [-8.632, 2.719, 19.042], [-5.538, 2.774, 20.25], [-0.778, 0.135, 20.622]]}}], "notes_on_the_results": {"notes": ["in cell 1 one or more of the contact's atoms have at least four N neighbours, as in their nitride, which the mixed layer's thickness can miss; the barrier is that of this reacted interface", "in its cell the two crystals have mixed, so the interface isn't abrupt: the barrier there is that of the mixed layer found, and not of the contact's own crystal and face, and the interface energy includes the heat of that reaction, as far as this thin cell and short search let it go", "the search could add or remove atoms at the chemical potentials given, as if from a reservoir, and the interface energy includes what that gained; had the two crystals been their only source, with pure elements left over or the alloy's proportions shifted, the same cells would give −0.41 J/m², or less if those elements reacted in turn"]}, "run_times": ["structure search with the learned potential PET-MAD (132 atoms): 563 s on 16 vCPUs (AMD EPYC).", "r²SCAN relaxation in our DFT code (132 atoms): 437 s on 16 vCPUs (Intel Xeon).", "r²SCAN single point in our DFT code (132 atoms): 635 s on 16 vCPUs (Intel Xeon)."]}